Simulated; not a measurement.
{"formula": "Ba4ZnBi8", "space_group": "Pmm2", "property": "plasma frequency and Fermi velocity", "method": {"name": "r²SCAN+rVV10", "program": "The DFT code and BoltzTraP2 26.3.1", "known_error": "In our tests on 28 metals, its plasma frequencies missed the measured ones by 13% in the median and were mostly too high, most of all in the magnets Fe and FeSn, at 1.7 and 2.6 times the measured."}, "notes": ["BoltzTraP2 interpolated the bands from 570 irreducible k-points. The sums over the Fermi surface are at 300 K, without spin–orbit coupling. The plasma frequency is Drude's, unscreened. All electrons are taken to have one mean free path λ, which isn't calculated. Correlations that make electrons heavier are left out."], "values": {"plasma_frequency_eV": 3.59, "rms_fermi_velocity_1e5_m_per_s": 7.49, "resistivity_times_mean_free_path_1e-16_ohm_m2": 31.4, "lowest_plasma_frequency_eV": 0.89, "highest_plasma_frequency_eV": 4.62, "resistivity_times_mean_free_path_along_best_axis_1e-16_ohm_m2": 19.9, "resistivity_times_mean_free_path_along_worst_axis_1e-16_ohm_m2": 283}, "structure": {"cell": {"a": 4.737, "b": 5.199, "c": 18.432}, "sites": [["Ba", "1a", 0, 0, 0], ["Ba", "1b", 0, 0.5, 0.489], ["Ba", "1c", 0.5, 0, 0.2026], ["Ba", "1d", 0.5, 0.5, 0.6961], ["Zn", "1a", 0, 0, 0.773], ["Bi", "1a", 0, 0, 0.3552], ["Bi", "1a", 0, 0, 0.6263], ["Bi", "1b", 0, 0.5, 0.1619], ["Bi", "1b", 0, 0.5, 0.8504], ["Bi", "1c", 0.5, 0, 0.5086], ["Bi", "1c", 0.5, 0, 0.8507], ["Bi", "1d", 0.5, 0.5, 0.0494], ["Bi", "1d", 0.5, 0.5, 0.3397]], "relaxed_in": "r²SCAN+rVV10", "starting_structure": "a calculated one from the Alexandria database"}, "ground_state": {"method": "r²SCAN+rVV10", "program": "dft", "energy_above_hull_meV_per_atom": 46, "magnetic_order": "none"}, "notes_on_the_results": {"notes": ["The plasma frequency is 4.62 eV along b, 4.07 along a and 0.89 along c, with a root mean square of 3.59. On their own k-mesh, these sums have 0.31 states per eV and atom at the Fermi level.", "The resistivity times λ is 19.9 × 10⁻¹⁶ Ω m² along b, 23.9 along a and 283 along c, with a harmonic mean of 31.4.", "The remaining notes are on the crystal's structure and ground state.", "Spin–orbit coupling takes the ground state's density of states at the Fermi level from 0.32 to 0.40 per eV per atom."]}, "run_times": {"this_property": ["r²SCAN+rVV10 single point with band energies, 7 runs (13 atoms, 112 k-points): from 20 s (bands at 42 k-points) to 80 s (bands at 570 k-points) on 16 vCPUs (AMD EPYC), summing to 6.2 min.", "BoltzTraP2, band interpolation and Boltzmann transport, 4 runs (13 atoms): from 3 s (8 bands, 42 irreducible k-points) to 6 s (8 bands, 570 irreducible k-points) on 4 vCPUs (Intel Xeon), summing to 16 s.", "Together these used 99 vCPU-minutes."]}}